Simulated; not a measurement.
{"formula": "FeSb3(PO4)4", "space_group": "Pm", "property": "orbital make-up of the electronic states", "method": {"name": "r²SCAN+U (U = 2.5 eV on Fe), with Löwdin's projections of the states", "program": "our DFT code", "known_error": "In our tests on eleven compounds of Cr to Ni, VASP's U, which acts on other orbitals than our DFT code's, gave the d states 1 to 9 points more of the valence edge, in one made the lowest empty state another band's, and moved the d states' centre up by up to 0.4 eV and the anion's p down by up to 0.6 in the five where those were compared, while another choice of orbitals often changes a share by 10 to 60% of itself."}, "notes": ["Our DFT code projects the states on free atoms' orbitals, made orthogonal by Löwdin's method, and our own script averages over energy, so counts and shares are approximate.", "A shell's centre is the mean energy of the middle 80% of its filled states, over all its element's atoms, and its marks are the means around their 10% and 90% points. Its count includes its share of the bonds, so a formally empty shell has one too.", "What a shell has below the lowest energy that is counted, as in the 2s bands of N, O and F, is left out, so its count can be short.", "Energies are from the valence-band top, and states are counted down to −12 eV, or −17 for Sb 5s. A shell may have gaps between its marks, so its centre is a mean and needn't be a level. Weight in a distant band can pull a mark far out, and the centre too.", "The U lowers the filled states of the shell that it acts on and raises the empty ones, so these figures depend on its size.", "The shares of the highest filled and the lowest empty state are means over any states that are degenerate with them. Those within 0.3 eV can differ, since a flatter band nearby can outweigh that state.", "The rest of the states lies in shells that aren't named, such as most elements' outer s, or in no orbital, as between the atoms. Most metals' empty p shells aren't projected on, so their neighbours' counts and shares take in part of that weight.", "These states are calculated without spin–orbit coupling, which would split Sb 5p.", "The remaining notes are on the crystal's structure and ground state.", "In our tests on oxides, the gap in r²SCAN with a U missed measured ones by 0.5 eV on average, and was about as often too wide as too narrow.", "r²SCAN+U can choose the wrong magnetic order, or give one to a crystal that really has none."], "caution": "The crystal's structure or ground state is in some doubt; see the notes after the results.", "values": {"filled_shells": {"Fe 3d": {"electrons_per_atom": 5.6, "centre_eV": -7.32, "lower_mark_eV": -8.8, "upper_mark_eV": -3.4}, "Sb 5s": {"electrons_per_atom": 1.7, "centre_eV": -6.48, "lower_mark_eV": -11.0, "upper_mark_eV": -0.8}, "Sb 5p": {"electrons_per_atom": 1.3, "centre_eV": -5.34, "lower_mark_eV": -8.5, "upper_mark_eV": -1.7}, "P 3p": {"electrons_per_atom": 1.1, "centre_eV": -6.37, "lower_mark_eV": -8.5, "upper_mark_eV": -3.8}, "O 2p": {"electrons_per_atom": 5.0, "centre_eV": -4.26, "lower_mark_eV": -8.2, "upper_mark_eV": -1.8}}, "shares_within_0.3_eV_of_the_valence_band_top_percent": {"O 2p": 61, "Sb 5s": 29, "Sb 5p": 4, "P 3p": 1, "the rest": 5}, "shares_within_0.3_eV_of_the_conduction_band_bottom_percent": {"Fe 3d": 86, "O 2p": 10, "Sb 5p": 1, "P 3p": 1, "the rest": 2}, "shares_of_the_highest_filled_state_percent": {"O 2p": 63, "Sb 5s": 29, "Sb 5p": 3, "the rest": 5}, "shares_of_the_lowest_empty_state_percent": {"Fe 3d": 88, "O 2p": 9, "Sb 5p": 1, "the rest": 2}}, "structure": {"cell": {"a": 4.98, "b": 6.547, "c": 9.931, "beta": 96.98}, "sites": [["Fe", "1a", 0.2175, 0, -0.016], ["Sb", "1a", 0.2869, 0, 0.4296], ["Sb", "1b", 0.7923, 0.5, 0.0955], ["Sb", "1b", 0.8832, 0.5, 0.5804], ["P", "1a", 0.8098, 0, 0.1634], ["P", "1a", 0.8918, 0, 0.6725], ["P", "1b", 0.2288, 0.5, 0.885], ["P", "1b", 0.2853, 0.5, 0.3599], ["O", "1a", 0.1636, 0, 0.6091], ["O", "1a", 0.5024, 0, 0.1404], ["O", "1a", 0.9006, 0, 0.3168], ["O", "1a", 0.9753, 0, 0.8258], ["O", "1b", 0.2202, 0.5, 0.7293], ["O", "1b", 0.1708, 0.5, 0.2103], ["O", "1b", 0.5893, 0.5, 0.3687], ["O", "1b", 0.9269, 0.5, 0.9149], ["O", "2c", 0.3673, 0.3041, 0.9456], ["O", "2c", 0.1703, 0.3198, 0.4392], ["O", "2c", 0.7274, 0.1895, 0.626], ["O", "2c", 0.9382, 0.1785, 0.0911]], "relaxed_in": "r²SCAN+U (U = 2.5 eV on Fe)", "starting_structure": "a calculated one from the Materials Project"}, "ground_state": {"method": "r²SCAN+U", "program": "our DFT code", "energy_above_hull_meV_per_atom": 73, "magnetic_order": "antiferromagnetic"}, "notes_on_the_results": {"notes": ["The remaining notes are on the crystal's structure and ground state.", "The crystal's relaxation moved far from the starting structure."]}, "run_times": {"this_property": ["Our DFT code, r²SCAN+U single point with density of states (48 atoms, 48 k-points, 384-point k-mesh for the density of states, spin-polarised): 5.6 min on 16 vCPUs (AMD EPYC)."]}}